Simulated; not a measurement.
{"series": "surface segregation, as the face changes (dopant: Pb; crystal: Si; cover: none)", "what_changes": "the face", "about": "These values are gathered from the members' own records, and the series may have further members that aren't given here. A pair of members is compared in the methods that have both. The methods disagree on it if two put it in opposite orders, each by more than any stated margin, and it's otherwise too close to tell if one is within that margin. Signs are counted likewise. A percentage is null where the mean size is within the margin. Agreement between methods doesn't show that they're right.", "quantities": [{"quantity": "the segregation energy from a deep layer to the lowest site in the outermost layer of the atoms that it replaces, with any cover left in place, in eV", "methods_and_checks": ["Plane-wave PAW DFT on slabs in the DFT code, with no zero-point terms. The structures were relaxed with r²SCAN+rVV10, and any other method is a single point on those. This sort of step missed our check against measurements. Against 6 measured segregation enthalpies on Si(001) and Ge(001), r²SCAN+rVV10 was off by 0.29 eV on average (53% of their mean size), and too low in 4. On the same structures the error was 0.30 eV (53%) in HSE06-D3(BJ), 0.26 eV (47%) in rev-vdW-DF2, 0.28 eV (51%) in RPBE. Of 9 differences over 0.3 eV between those cases, r²SCAN+rVV10 had the right sign in 8, and was off by 0.39 eV (72%) on average. The references are all one laboratory's, from growth that may not have reached equilibrium, and no compound was checked. RPBE has no dispersion term, so can put a state that dispersion binds, as it does a large adsorbed molecule, far too high. The methods' agreement is therefore also counted without it. "], "members": [{"member": "(001)-2×1", "r²SCAN+rVV10": -1.75, "HSE06-D3(BJ)": -1.64, "rev-vdW-DF2": -1.83, "RPBE": -1.92}, {"member": "(001)-2×1 in a cell of four dimers", "r²SCAN+rVV10": -1.74, "HSE06-D3(BJ)": -1.64, "rev-vdW-DF2": -1.82, "RPBE": -1.91}, {"member": "(111)-2×2 with adatoms", "r²SCAN+rVV10": -1.89, "HSE06-D3(BJ)": -1.79, "rev-vdW-DF2": -1.99, "RPBE": -2.07}], "agreement": {"margin": 0.03, "all methods but RPBE": {"on_each_member's_sign": {"agree": 3, "disagree": 0}, "on_each_pair's_order": {"agree": 2, "disagree": 0, "too_close_to_tell": 1}}, "all methods": {"on_each_member's_sign": {"agree": 3, "disagree": 0}, "on_each_pair's_order": {"agree": 2, "disagree": 0, "too_close_to_tell": 1}}, "HSE06-D3(BJ) against r²SCAN+rVV10": {"on_each_member's_sign": {"agree": 3, "disagree": 0}, "on_each_pair's_order": {"agree": 2, "disagree": 0, "too_close_to_tell": 1}, "mean_difference": 0.103, "mean_absolute_difference_as_percent_of_the_mean_size": 5.8, "mean_absolute_difference_in_changes_between_members_as_percent_of_their_mean_size": 6.7}, "rev-vdW-DF2 against r²SCAN+rVV10": {"on_each_member's_sign": {"agree": 3, "disagree": 0}, "on_each_pair's_order": {"agree": 2, "disagree": 0, "too_close_to_tell": 1}, "mean_difference": -0.0867, "mean_absolute_difference_as_percent_of_the_mean_size": 4.8, "mean_absolute_difference_in_changes_between_members_as_percent_of_their_mean_size": 13.3}, "RPBE against r²SCAN+rVV10": {"on_each_member's_sign": {"agree": 3, "disagree": 0}, "on_each_pair's_order": {"agree": 2, "disagree": 0, "too_close_to_tell": 1}, "mean_difference": -0.173, "mean_absolute_difference_as_percent_of_the_mean_size": 9.7, "mean_absolute_difference_in_changes_between_members_as_percent_of_their_mean_size": 6.7}}}, {"quantity": "the segregation energy from a deep layer to the lowest site in the second outermost layer of the atoms that it replaces, with any cover left in place, in eV", "methods_and_checks": ["Plane-wave PAW DFT on slabs in the DFT code, with no zero-point terms. The structures were relaxed with r²SCAN+rVV10, and any other method is a single point on those. This sort of step missed our check against measurements. Against 6 measured segregation enthalpies on Si(001) and Ge(001), r²SCAN+rVV10 was off by 0.29 eV on average (53% of their mean size), and too low in 4. On the same structures the error was 0.30 eV (53%) in HSE06-D3(BJ), 0.26 eV (47%) in rev-vdW-DF2, 0.28 eV (51%) in RPBE. Of 9 differences over 0.3 eV between those cases, r²SCAN+rVV10 had the right sign in 8, and was off by 0.39 eV (72%) on average. The references are all one laboratory's, from growth that may not have reached equilibrium, and no compound was checked. RPBE has no dispersion term, so can put a state that dispersion binds, as it does a large adsorbed molecule, far too high. The methods' agreement is therefore also counted without it. "], "members": [{"member": "(001)-2×1", "r²SCAN+rVV10": -0.49, "HSE06-D3(BJ)": -0.36, "rev-vdW-DF2": -0.59, "RPBE": -0.61}, {"member": "(001)-2×1 in a cell of four dimers", "r²SCAN+rVV10": -0.51, "HSE06-D3(BJ)": -0.34, "rev-vdW-DF2": -0.62, "RPBE": -0.65}, {"member": "(111)-2×2 with adatoms", "r²SCAN+rVV10": -1.31, "HSE06-D3(BJ)": -1.2, "rev-vdW-DF2": -1.36, "RPBE": -1.44}], "agreement": {"margin": 0.03, "all methods but RPBE": {"on_each_member's_sign": {"agree": 3, "disagree": 0}, "on_each_pair's_order": {"agree": 2, "disagree": 0, "too_close_to_tell": 1}}, "all methods": {"on_each_member's_sign": {"agree": 3, "disagree": 0}, "on_each_pair's_order": {"agree": 2, "disagree": 0, "too_close_to_tell": 1}}, "HSE06-D3(BJ) against r²SCAN+rVV10": {"on_each_member's_sign": {"agree": 3, "disagree": 0}, "on_each_pair's_order": {"agree": 2, "disagree": 0, "too_close_to_tell": 1}, "mean_difference": 0.137, "mean_absolute_difference_as_percent_of_the_mean_size": 17.7, "mean_absolute_difference_in_changes_between_members_as_percent_of_their_mean_size": 7.3}, "rev-vdW-DF2 against r²SCAN+rVV10": {"on_each_member's_sign": {"agree": 3, "disagree": 0}, "on_each_pair's_order": {"agree": 2, "disagree": 0, "too_close_to_tell": 1}, "mean_difference": -0.0867, "mean_absolute_difference_as_percent_of_the_mean_size": 11.3, "mean_absolute_difference_in_changes_between_members_as_percent_of_their_mean_size": 7.3}, "RPBE against r²SCAN+rVV10": {"on_each_member's_sign": {"agree": 3, "disagree": 0}, "on_each_pair's_order": {"agree": 2, "disagree": 0, "too_close_to_tell": 1}, "mean_difference": -0.13, "mean_absolute_difference_as_percent_of_the_mean_size": 16.9, "mean_absolute_difference_in_changes_between_members_as_percent_of_their_mean_size": 2.4}}}]}